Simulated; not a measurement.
{"formula": "Ca2YTaO6", "space_group": "Pc", "property": "band gap", "method": {"name": "HSE06, without phonons or spin–orbit coupling, but for the values that name the coupling", "program": "dft"}, "notes": ["HSE06's band edges were sought on its k-mesh, at points where the ground state's bands lie at or near their edges, and where its own levels pointed to a narrower gap. So a place that symmetry doesn't fix is usually taken from those bands, and is only rough.", "The change that spin–orbit coupling makes to the gap is from HSE06 made self-consistent with it.", "Coordinates of k are in the reciprocal axes of the conventional cell."], "values": {"band_gap_eV": 6.11, "gap_type": "indirect", "valence_top_at": "zone-boundary point k = (0.5, 0, 0)", "conduction_bottom_at": "near k = (0.43, 0.5, −0.56)", "least_direct_gap_eV": 6.2, "least_direct_gap_at": "zone-boundary point k = (0, 0.5, 0)", "band_gap_with_spin_orbit_eV": 6.08, "least_direct_gap_with_spin_orbit_eV": 6.15}, "structure": {"cell": {"a": 5.54, "b": 5.838, "c": 9.725, "beta": 124.04}, "sites": [["Ca", "2a", 0, 0.1978, 0], ["Ca", "2a", 0.2318, 0.2483, 0.7465], ["Y", "2a", 0.4541, 0.3093, 0.4827], ["Ta", "2a", 0.7346, 0.2425, 0.2492], ["O", "2a", 0.0921, 0.0699, 0.3127], ["O", "2a", 0.3939, 0.4144, 0.2074], ["O", "2a", 0.5113, 0.0538, 0.6743], ["O", "2a", 0.6227, 0.3191, 0.0226], ["O", "2a", 0.8268, 0.182, 0.4792], ["O", "2a", 1.0003, 0.485, 0.8339]], "relaxed_in": "r²SCAN", "starting_structure": "a guess, made by putting other elements into another crystal's structure, and relaxing or resizing it with learned potentials"}, "ground_state": {"method": "r²SCAN", "program": "dft", "energy_above_hull_meV_per_atom": 15, "band_gap_eV": 4.97, "band_gap_with_spin_orbit_eV": 4.93, "magnetic_order": "none"}, "notes_on_the_results": {"notes": ["The remaining notes are on the crystal's structure and ground state.", "Another structure of this formula, one from Alexandria in space group P2_1/c, lies 13 meV per atom below the crystal."], "on_the_method": {"known_error": "In our tests on 35 oxides of early transition metals to which it gave over 4 eV, HSE06's gap was always wider than the measured one, mostly an edge of absorption, by 1.0 eV on average."}}, "run_times": {"this_property": ["HSE06 single point with band energies, 2 runs (20 atoms): 15 s (18 k-points, bands at 3 k-points) and 25 s (24 k-points, bands at 5 k-points) on 16 vCPUs (AMD EPYC).", "HSE06+SOC single point with band energies (20 atoms, 18 k-points, bands at 3 k-points): 2.4 min on 16 vCPUs (AMD EPYC).", "Together these used 49 vCPU-minutes."]}}